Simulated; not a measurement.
{"material": "amorphous Ga₀.₉Hf₀.₁O₁.₅₅ on GaN", "family": "amorphous insulators on GaN and silicon carbide", "design": {"channel": "GaN", "host": "Ga", "guest": "Hf", "share": 0.1, "nitrogen": 0}, "what": "one cell of amorphous Ga₀.₉Hf₀.₁O₁.₅₅", "formula": "Ga42Hf5O73", "method": "Quenched from the melt with the learned potential PET-MAD, which also gave the vibrations, and relaxed with its cell in r²SCAN (our DFT code). The gap with vibrations is from one snapshot, so its difference from the gap at rest is noisy. A gap is at Γ. It passes over one filled level for every 20 anions, and up to as many empty ones that are spread over fewer than ten atoms. The optical permittivity is from r²SCAN in VASP.", "check_against_measurements": {"summary": "Barriers for holes were compared with 18 photoemission values from three groups, mostly of simple oxides on GaN. A change of insulator within one group's values was 0.63 eV off, against 1.03 eV for predicting no change, but among the metal oxides alone it was hardly better than predicting no change. Barriers for electrons failed the same check (1.6 eV off, no better than no change), and oxynitrides, the interface's own dipole and the other properties are unchecked.", "properties": {"barrier for holes": {"bar": "missed, with an error in a change of 0.63 eV, where 0.5 was allowed and predicting no change gives 1.03", "least_change_taken_as_resolved": "0.65 eV"}}, "failed": {"barrier for electrons": "an error in a change of 1.63 eV, against a bar of 0.50 and 1.60 for predicting no change"}}, "known_limit": "Against 12 measured cases on GaN and SiC, ten of this method's conduction edges were within about 0.8 eV, as often high as low. MgO's was about 3 eV too low, and that of an oxide of Al and Ti 1.5 eV too high. So a change in the barrier for electrons between insulators was no better than predicting none.", "caveats": ["By our own rule, a cell is partly crystallised if its cations' strongest Bragg peak is over half a perfect crystal's. Glassy ones have 0.15 to 0.4 of it, and some lie between.", "The hybrid's gaps of these glasses can miss those of real films by about 2 eV either way. Silica's is 9.9 eV against a measured 8.9 (Afanas'ev and Stesmans, 2000), and MgO's barriers on GaN are 2.3 eV for holes and 0.1 for electrons, against a measured 1.2 and 2.8 (Supardan and colleagues, 2019)."], "quench_ps": 15.0, "partly_crystallised": false, "density_g_cm3": 5.642, "optical_permittivity_zz": 3.532, "gap_ev": {"r2scan": 2.846, "hse06": 3.984, "dielectric_dependent_pbe0": 5.059, "dielectric_dependent_pbe0_with_vibrations": 4.903}, "cations": {"Ga": {"anions_around": 4.595, "median_bond_angstrom": 1.888}, "Hf": {"anions_around": 6.2, "median_bond_angstrom": 2.131}}, "largest_force_left_ev_angstrom": 0.276, "structure_from_learned_potential": {"lattice_angstrom": [[11.332, 0.0, 0.0], [0.0, 11.332, 0.0], [0.0, 0.0, 11.332]], "sites_fractional": [["O", 0.8927, 0.8159, 0.0374], ["O", 0.7537, 0.0819, 0.8801], ["O", 0.703, 0.9831, 0.2557], ["O", 0.8227, 0.4065, 0.1449], ["Ga", 0.5428, 0.2563, 0.3091], ["O", 0.4325, 0.8408, 0.1023], ["Ga", 0.6888, 0.8959, 0.6269], ["O", 0.7609, 0.4697, 0.8438], ["Ga", 0.4343, 0.0143, 0.6487], ["O", 0.1541, 0.1752, 0.3236], ["O", 0.7233, 0.2642, 0.685], ["O", 0.3808, 0.2527, 0.3001], ["Ga", 0.3593, 0.9835, 0.0541], ["O", 0.9052, 0.6999, 0.5016], ["Ga", 0.5002, 0.7347, 0.5279], ["O", 0.8999, 0.7524, 0.2849], ["Ga", 0.9823, 0.4168, 0.1089], ["Ga", 0.8769, 0.0096, 0.7988], ["Ga", 0.2527, 0.1675, 0.6425], ["Ga", 0.6461, 0.1492, 0.7792], ["Ga", 0.8961, 0.8564, 0.4114], ["O", 0.8498, 0.0832, 0.0959], ["Ga", 0.8965, 0.5252, 0.7528], ["Ga", 0.7802, 0.1293, 0.2339], ["O", 0.1146, 0.826, 0.7358], ["Ga", 0.6165, 0.9698, 0.3983], ["Ga", 0.7597, 0.6197, 0.5152], ["O", 0.0899, 0.969, 0.1407], ["Ga", 0.9532, 0.9612, 0.0655], ["O", 0.1857, 0.2705, 0.756], ["O", 0.3039, 0.0845, 0.1671], ["Ga", 0.3922, 0.7665, 0.2524], ["O", 0.4242, 0.2886, 0.057], ["O", 0.6772, 0.7248, 0.646], ["O", 0.4131, 0.6689, 0.6487], ["O", 0.3568, 0.0978, 0.5251], ["Ga", 0.1141, 0.8707, 0.8889], ["Ga", 0.2664, 0.6112, 0.4665], ["O", 0.2279, 0.9484, 0.3718], ["O", 0.786, 0.8794, 0.7599], ["O", 0.5837, 0.4965, 0.0561], ["O", 0.1081, 0.7277, 0.9707], ["Ga", 0.7749, 0.3976, 0.2979], ["Ga", 0.569, 0.2075, 0.0321], ["O", 0.3769, 0.7261, 0.4122], ["O", 0.9813, 0.3819, 0.7089], ["O", 0.9812, 0.2254, 0.5217], ["O", 0.2872, 0.4527, 0.1494], ["O", 0.0123, 0.4833, 0.946], ["O", 0.1468, 0.6082, 0.3562], ["O", 0.7571, 0.918, 0.4777], ["Ga", 0.9872, 0.0594, 0.5286], ["Hf", 0.4567, 0.5983, 0.8142], ["O", 0.7874, 0.5005, 0.6214], ["O", 0.3827, 0.2884, 0.6608], ["O", 0.9763, 0.2702, 0.0265], ["O", 0.547, 0.12, 0.3995], ["O", 0.852, 0.2511, 0.3219], ["O", 0.9375, 0.2012, 0.8236], ["Hf", 0.3649, 0.0746, 0.3504], ["Ga", 0.0262, 0.7414, 0.6176], ["Ga", 0.4175, 0.4567, 0.0425], ["Hf", 0.3526, 0.2615, 0.8507], ["O", 0.8107, 0.6085, 0.0476], ["Ga", 0.5288, 0.5417, 0.3512], ["O", 0.6405, 0.2122, 0.1881], ["Ga", 0.3944, 0.4289, 0.5916], ["O", 0.2364, 0.4912, 0.5857], ["O", 0.3438, 0.0949, 0.7672], ["O", 0.2567, 0.7138, 0.1669], ["O", 0.2127, 0.2669, 0.9817], ["O", 0.5993, 0.6866, 0.8864], ["O", 0.9987, 0.9825, 0.9041], ["O", 0.4115, 0.6245, 0.003], ["Hf", 0.0642, 0.3176, 0.8777], ["O", 0.526, 0.2119, 0.8649], ["Ga", 0.8096, 0.7375, 0.1508], ["Ga", 0.2688, 0.7573, 0.6972], ["Ga", 0.076, 0.4566, 0.5883], ["Ga", 0.279, 0.7346, 0.0024], ["O", 0.8732, 0.0694, 0.647], ["O", 0.8853, 0.673, 0.8269], ["O", 0.9547, 0.0158, 0.3638], ["Ga", 0.1841, 0.5721, 0.2016], ["Ga", 0.6767, 0.4182, 0.711], ["O", 0.0293, 0.5891, 0.6722], ["Ga", 0.84, 0.1961, 0.9705], ["O", 0.5921, 0.0254, 0.6896], ["Ga", 0.9735, 0.5935, 0.3462], ["O", 0.1398, 0.0602, 0.5915], ["O", 0.0204, 0.5699, 0.1724], ["O", 0.0178, 0.8857, 0.5277], ["Ga", 0.0221, 0.2851, 0.3662], ["Ga", 0.735, 0.4547, 0.01], ["O", 0.5302, 0.4797, 0.6863], ["Ga", 0.9614, 0.6532, 0.9786], ["O", 0.3051, 0.6914, 0.837], ["O", 0.3276, 0.8928, 0.6302], ["Hf", 0.2484, 0.2675, 0.1656], ["O", 0.6123, 0.6439, 0.4469], ["O", 0.5412, 0.8921, 0.5294], ["O", 0.3885, 0.4403, 0.8735], ["O", 0.655, 0.7844, 0.1272], ["Ga", 0.7349, 0.7292, 0.8054], ["O", 0.5206, 0.0436, 0.0466], ["O", 0.2653, 0.9, 0.9516], ["O", 0.4755, 0.9274, 0.2987], ["Ga", 0.1953, 0.9138, 0.5297], ["O", 0.4943, 0.6348, 0.225], ["Ga", 0.5783, 0.9294, 0.1523], ["Ga", 0.103, 0.0215, 0.2866], ["O", 0.8158, 0.5384, 0.3645], ["O", 0.4024, 0.493, 0.4415], ["O", 0.186, 0.7339, 0.5521], ["Ga", 0.5609, 0.6631, 0.0674], ["O", 0.0892, 0.3489, 0.217], ["O", 0.7072, 0.2888, 0.98], ["O", 0.614, 0.3993, 0.3413], ["O", 0.0184, 0.4379, 0.4375], ["Ga", 0.8912, 0.2403, 0.6645]]}, "structure_after_r2scan": {"lattice_angstrom": [[10.859, 0.434, -0.204], [0.434, 11.394, -0.265], [-0.204, -0.265, 11.894]], "sites_fractional": [["O", 0.8947, 0.8049, 0.0482], ["O", 0.7921, 0.1007, 0.8689], ["O", 0.7037, 0.9719, 0.2657], ["O", 0.8285, 0.4077, 0.1413], ["Ga", 0.5457, 0.2622, 0.2962], ["O", 0.3974, 0.847, 0.1352], ["Ga", 0.7012, 0.9214, 0.6328], ["O", 0.7595, 0.466, 0.8549], ["Ga", 0.4221, 0.0433, 0.6278], ["O", 0.1411, 0.1496, 0.3442], ["O", 0.7233, 0.265, 0.7049], ["O", 0.3742, 0.2663, 0.2869], ["Ga", 0.3392, 0.9873, 0.0588], ["O", 0.9204, 0.6805, 0.4927], ["Ga", 0.5356, 0.7451, 0.5353], ["O", 0.8636, 0.7382, 0.2859], ["Ga", 0.9905, 0.4198, 0.0999], ["Ga", 0.89, 0.9662, 0.8051], ["Ga", 0.1981, 0.1776, 0.6169], ["Ga", 0.6531, 0.1496, 0.7854], ["Ga", 0.8741, 0.8739, 0.371], ["O", 0.8616, 0.0723, 0.0952], ["Ga", 0.8949, 0.5247, 0.7573], ["Ga", 0.8033, 0.1046, 0.2392], ["O", 0.0313, 0.8379, 0.7249], ["Ga", 0.6113, 0.9902, 0.4049], ["Ga", 0.7833, 0.5984, 0.5147], ["O", 0.113, 0.9359, 0.137], ["Ga", 0.9699, 0.9413, 0.0567], ["O", 0.2018, 0.3433, 0.7452], ["O", 0.2849, 0.0996, 0.1646], ["Ga", 0.3614, 0.7962, 0.2894], ["O", 0.4486, 0.309, 0.0767], ["O", 0.7004, 0.7478, 0.6295], ["O", 0.4499, 0.705, 0.6574], ["O", 0.3316, 0.1258, 0.5129], ["Ga", 0.1303, 0.8287, 0.8592], ["Ga", 0.2776, 0.6082, 0.4709], ["O", 0.2372, 0.9302, 0.3554], ["O", 0.7423, 0.8911, 0.7948], ["O", 0.579, 0.5213, 0.0647], ["O", 0.1123, 0.7163, 0.9681], ["Ga", 0.7919, 0.3868, 0.2861], ["Ga", 0.5706, 0.1959, 0.0392], ["O", 0.3836, 0.7276, 0.4332], ["O", 0.9651, 0.3758, 0.7315], ["O", 0.9003, 0.1893, 0.5285], ["O", 0.2928, 0.469, 0.1338], ["O", 0.0225, 0.4809, 0.9554], ["O", 0.1493, 0.5759, 0.3691], ["O", 0.7672, 0.9484, 0.477], ["Ga", 0.9383, 0.0259, 0.5448], ["Hf", 0.4375, 0.619, 0.8158], ["O", 0.7781, 0.5047, 0.6349], ["O", 0.4432, 0.2974, 0.6652], ["O", 0.9737, 0.2684, 0.9983], ["O", 0.5389, 0.1432, 0.3986], ["O", 0.875, 0.2424, 0.3144], ["O", 0.0209, 0.1679, 0.7724], ["Hf", 0.346, 0.1047, 0.3473], ["Ga", 0.0268, 0.7228, 0.6117], ["Ga", 0.4216, 0.4684, 0.0336], ["Hf", 0.3712, 0.2778, 0.8155], ["O", 0.8131, 0.603, 0.0425], ["Ga", 0.5317, 0.5484, 0.3509], ["O", 0.6532, 0.1927, 0.1911], ["Ga", 0.423, 0.4303, 0.5898], ["O", 0.2682, 0.5135, 0.5992], ["O", 0.3118, 0.1269, 0.7312], ["O", 0.2332, 0.719, 0.2019], ["O", 0.2412, 0.2632, 0.9527], ["O", 0.5865, 0.6896, 0.865], ["O", 0.0135, 0.9547, 0.911], ["O", 0.3866, 0.6509, 0.9981], ["Hf", 0.0733, 0.305, 0.8698], ["O", 0.5227, 0.1834, 0.8795], ["Ga", 0.7986, 0.732, 0.1392], ["Ga", 0.2996, 0.7829, 0.6653], ["Ga", 0.1271, 0.4378, 0.6357], ["Ga", 0.2541, 0.7603, 0.0533], ["O", 0.8435, 0.0225, 0.6662], ["O", 0.8766, 0.6702, 0.8294], ["O", 0.9358, 0.0069, 0.31], ["Ga", 0.1859, 0.5687, 0.2139], ["Ga", 0.6753, 0.4231, 0.7257], ["O", 0.0324, 0.5732, 0.6722], ["Ga", 0.837, 0.1907, 0.9922], ["O", 0.5835, 0.0495, 0.6801], ["Ga", 0.97, 0.6044, 0.3411], ["O", 0.1058, 0.0565, 0.5622], ["O", 0.0171, 0.5691, 0.1856], ["O", 0.006, 0.8822, 0.4797], ["Ga", 0.0122, 0.2313, 0.4216], ["Ga", 0.7298, 0.4594, 0.0103], ["O", 0.529, 0.5027, 0.6958], ["Ga", 0.9596, 0.6479, 0.9735], ["O", 0.2692, 0.724, 0.7974], ["O", 0.3126, 0.923, 0.6091], ["Hf", 0.271, 0.2799, 0.131], ["O", 0.6318, 0.6358, 0.4453], ["O", 0.5473, 0.9071, 0.5242], ["O", 0.4054, 0.4512, 0.8764], ["O", 0.6363, 0.788, 0.1225], ["Ga", 0.7175, 0.7363, 0.7934], ["O", 0.5069, 0.0387, 0.0625], ["O", 0.2637, 0.8922, 0.9549], ["O", 0.4684, 0.948, 0.309], ["Ga", 0.1794, 0.914, 0.5008], ["O", 0.4799, 0.6539, 0.2446], ["Ga", 0.5651, 0.9345, 0.1718], ["Ga", 0.1022, 0.0099, 0.2708], ["O", 0.8588, 0.4974, 0.3842], ["O", 0.4204, 0.4898, 0.4445], ["O", 0.1839, 0.7419, 0.5518], ["Ga", 0.5216, 0.6792, 0.0972], ["O", 0.1115, 0.3404, 0.1826], ["O", 0.6962, 0.2898, 0.9923], ["O", 0.6223, 0.4031, 0.318], ["O", 0.1156, 0.3062, 0.5334], ["Ga", 0.8936, 0.2334, 0.6825]]}, "run_times": ["r²SCAN and HSE06 on the channel's crystal in our DFT code (4 atoms): 11 s on 16 vCPUs (Intel Xeon).", "melt, quench and vibrations of the glass with PET-MAD, 6 runs (120 atoms): 2,593 to 2,874 s each on 4 vCPUs (AMD EPYC).", "r²SCAN relaxation of the glass in our DFT code, 6 runs (120 atoms): 208 to 909 s each on 16 vCPUs (AMD EPYC, Intel Xeon).", "levels of the glass in our DFT code, once with HSE06 and twice with dielectric-dependent PBE0, 6 runs (120 atoms): 415 to 1,217 s each on 16 vCPUs (AMD EPYC, Intel Xeon).", "melt and quench of the insulator on the channel with PET-MAD, 10 runs (302 atoms): 1,265 to 1,930 s each on 16 vCPUs (AMD EPYC).", "r²SCAN relaxation of the stack in our DFT code, 10 runs (392 atoms): 365 to 1,472 s each on 16 vCPUs (AMD EPYC, Intel Xeon)."]}